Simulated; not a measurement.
{"formula": "Ni2TaGa", "space_group": "Fm-3m", "property": "Bader charges", "method": {"name": "r²SCAN, with Bader's analysis of the density", "program": "our DFT code", "known_error": "In our tests on over 100 crystals, our DFT code's and VASP's mean charges of an element differed by 0.01 e in the median, and by about 0.3 e at most, in perchlorates, where our DFT code's match a calculation with all the electrons."}, "notes": ["A Bader charge is not an oxidation state: in a salt it's usually smaller, and in an alloy it also counts how the atoms share the space.", "Our own script averages the atoms' charges, and gives any maximum of the density on a bond between two like atoms of a non-metal or metalloid to those atoms.", "Electrons between the atoms, as in an electride, count as an atom's unless the density has a maximum there.", "The values leave out spin–orbit coupling.", "The remaining notes are on the crystal's structure and ground state.", "A real form can lie above another if it is made at high pressure or temperature. DFT can also misrank two forms, as r²SCAN puts rutile above anatase, and hcp Co above bcc."], "structure": {"cell": {"a": 5.922}, "sites": [["Ni", "8c", 0.25, 0.25, 0.25], ["Ta", "4a", 0, 0, 0], ["Ga", "4b", 0.5, 0.5, 0.5]], "relaxed_in": "r²SCAN", "starting_structure": "a measured one from the Crystallography Open Database"}, "values": {"mean_charges_e": {"Ni": -0.65, "Ta": 1.24, "Ga": 0.05}, "mean_basin_volumes_Å3": {"Ni": 12.8, "Ta": 13.4, "Ga": 12.9}}, "ground_state": {"method": "r²SCAN", "program": "our DFT code", "energy_above_hull_meV_per_atom": 37, "magnetic_order": "none"}, "notes_on_the_results": {"notes": ["The remaining notes are on the crystal's structure and ground state.", "The crystal lies 37 meV per atom above another structure of this formula, one from Alexandria in space group P6_3/mmc."]}, "run_times": {"this_property": ["Our DFT code, r²SCAN single point with Bader charges (4 atoms, 16×16×16 k-mesh): 8 s on 4 vCPUs (AMD EPYC)."]}}